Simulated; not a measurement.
{"formula": "La2MgGaN", "space_group": "P4/mmm", "property": "optical response and colour of a metal", "method": {"name": "r²SCAN", "program": "dft", "known_error": "In our tests on 21 metals, its reflectance near 633 nm missed the measured one by 4 percentage points in the median, but by 19 to 28 in copper, TiN and AuAl₂, and in an earlier test by 38 in VN."}, "notes": ["The spectrum is that of independent particles, without local fields or spin–orbit coupling. The free electrons' damping isn't calculated, but taken as 0.1 eV. The transitions between bands are smeared by 0.1 eV, and their lifetimes, which would smooth peaks and dips, are left out.", "A reflectance is a flat surface's at normal incidence, and the colour is that of its mirror reflection in daylight. They and ε are means over polarisations. The film is free-standing and has that mean ε, and the sunlight is AM1.5G. The sphere is far smaller than the wavelength, and a value for a range is a mean over photon energy.", "r²SCAN misplaces the f levels of La, so the transitions from or to them are unreliable.", "The lowest plasmon is taken as the first energy at which ε₁ rises through zero with an ε₂ under 2, or under 5 if that zero is sharp. The strongest peak of energy loss can lie far higher. Over 8 eV ε₁ often grazes zero, so the plasmon can be many eV wide, and another zero could have counted. Its energy hasn't been tested against measurement."], "structure": {"cell": {"a": 5.13, "c": 4.326}, "sites": [["La", "2e", 0, 0.5, 0.5], ["Mg", "1a", 0, 0, 0], ["Ga", "1c", 0.5, 0.5, 0], ["N", "1b", 0, 0, 0.5]], "relaxed_in": "r²SCAN", "starting_structure": "a calculated one from the Alexandria database"}, "values": {"unscreened_plasma_energy_of_free_electrons_eV": 2.25, "least_unscreened_plasma_energy_over_polarisations_eV": 2.09, "polarisation_of_plasmon_and_onset": "along c", "lowest_plasmon_eV": 10.03, "interband_onset_eV": null, "reflectance_percent": {"450 nm": 47, "550 nm": 49, "633 nm": 54, "650 nm": 55}, "permittivity_at_633_nm": {"ε1": -1.1, "ε2": 19}, "interband_ε2": {"0.5 eV": 37, "0.75 eV": 25, "1 eV": 25, "1.25 eV": 21, "1.5 eV": 16, "2 eV": 18, "3 eV": 9.2, "5 eV": 7.4}, "plasmonic_quality_−ε1/ε2_at_633_nm": 0.06, "colour_CIELAB": {"L*": 76, "a*": 2, "b*": 2, "C*": 3}, "sunlight_absorbed_by_an_opaque_piece_percent": 49, "daylight_through_a_10_nm_film_percent": 29, "width_of_hyperbolic_range_eV": 0.0, "absorption_of_a_small_sphere_in_water_um2_per_um3": {"400 to 700 nm": 20, "700 to 1350 nm": 5.7}, "mean_interband_ε2_from_800_to_2500_nm": 25}, "ground_state": {"method": "r²SCAN", "program": "dft", "energy_above_hull_meV_per_atom": 98, "magnetic_order": "none"}, "notes_on_the_results": {"notes": ["The free electrons' plasma energy is 2.25 eV (2.1 across c and 2.5 along c). The plasmon is given for light polarised along c, where the crystal conducts best. That polarisation's ε₁ first rises through zero at 0.32 eV, but with an ε₂ of 48 that is too damped to count as a plasmon. The lowest zero that is sharp, or has little loss, is the plasmon at 10.03 eV.", "Up to 8 eV, the mean ε₂ of the transitions between bands has local peaks of 37 at 0.5 eV, 24 at 1.8 eV and 8.3 at 4.6 eV. For light polarised along c, the ε₂ of the transitions between bands is already over 1 at 0.3 eV, the lowest energy that is looked at, so no onset is given. A clear window, in which it stays under 1 just above the plasmon, is looked for only where the plasmon lies under 5 eV.", "At 633 nm, by axis, ε is 0.25 + 21i across c and −3.7 + 16i along c.", "Between 0.5 and 5 eV, a small sphere of it in water absorbs with its most prominent peak at 3.96 eV, where its cross-section for each volume is 55 μm² per μm³ and ε is −0.59 + 5.8i for the polarisation that absorbs most. The sphere's plasmon needs ε₁ near −3.5 and a small ε₂.", "From 4.66 eV to 5.21 eV, ε₁ is negative for one polarisation and positive for another, and that is the widest of several such stretches. But to count as hyperbolic it has to be larger in size than ε₂ in both, and no such range is 0.05 eV wide. Within that stretch it comes nearest at 5.04 eV, where ε is 1.2 + 7.0i across c and −2.0 + 8.5i along c."]}, "run_times": {"this_property": ["r²SCAN single point with independent-particle optics (5 atoms, 500 k-points, 83 bands, k·p interpolation between the k-points): 85 s on 4 vCPUs (Intel Xeon)."]}}